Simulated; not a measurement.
{"formula": "Ba2Sr5Ca3", "space_group": "C2/m", "property": "Bader charges", "method": {"name": "r²SCAN, with Bader's analysis of the density", "program": "our DFT code", "known_error": "In our tests on over 100 crystals, our DFT code's and VASP's mean charges of an element differed by 0.01 e in the median, and by about 0.3 e at most, in perchlorates, where our DFT code's match a calculation with all the electrons."}, "notes": ["Sites are numbered by element in the order of the structure's list, and are given only where an element's atoms differ by 0.05 e or more.", "A Bader charge is not an oxidation state: in a salt it's usually smaller, and in an alloy it also counts how the atoms share the space.", "Our own script averages the atoms' charges, and gives any maximum of the density on a bond between two like atoms of a non-metal or metalloid to those atoms.", "Electrons between the atoms, as in an electride, count as an atom's unless the density has a maximum there."], "caution": "The crystal's structure or ground state is in some doubt; see the notes after the results.", "structure": {"cell": {"a": 21.671, "b": 4.13, "c": 12.911, "beta": 107.04}, "sites": [["Ba", "4i", 0.3096, 0, 0.8987], ["Sr", "2a", 0, 0, 0], ["Sr", "4i", 0.0988, 0, 0.7776], ["Sr", "4i", 0.2992, 0, 0.4079], ["Ca", "2d", 0, 0.5, 0.5], ["Ca", "4i", 0.0986, 0, 0.3198]], "relaxed_in": "r²SCAN", "starting_structure": "a calculated one from the Alexandria database"}, "values": {"mean_charges_e": {"Ba": 0.35, "Sr": 0.23, "Ca": -0.48}, "charges_of_unlike_sites_e": {"Sr1": 0.11, "Sr2": 0.2, "Sr3": 0.31, "Ca1": 0.15, "Ca2": -0.79}, "mean_basin_volumes_Å3": {"Ba": 54.1, "Sr": 50.8, "Ca": 60.4}, "electrons_outside_the_atoms_per_formula_unit": 0.41}, "ground_state": {"method": "r²SCAN", "program": "our DFT code", "energy_above_hull_meV_per_atom": 55, "magnetic_order": "antiferromagnetic"}, "notes_on_the_results": {"notes": ["The density has maxima away from the nuclei, whose 0.41 electrons per formula unit belong to no atom.", "The remaining notes are on the crystal's structure and ground state.", "Only some starts reach its moments, and DFT often gives such a metal moments that the real one lacks, so this one's may not be real."]}, "run_times": {"this_property": ["Our DFT code, r²SCAN single point with Bader charges, 2 runs (20 atoms, 96 k-points, spin-polarised): 24 to 39 min each on 32 vCPUs (Intel Xeon).", "Our DFT code, r²SCAN single point with Bader charges, with its SCF unconverged (20 atoms, 96 k-points, spin-polarised): 7.4 min on 16 vCPUs (AMD EPYC).", "Together these used 35 vCPU-hours."]}}